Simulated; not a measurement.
{"material": "amorphous La₀.₇B₀.₃O₁.₅ on Si", "family": "amorphous insulators on silicon, germanium and other cubic channels", "design": {"channel": "Si", "host": "La", "guest": "B", "share": 0.3, "nitrogen": 0}, "what": "one periodic stack of amorphous La₀.₇B₀.₃O₁.₅ and Si(001), with two interfaces", "formula": "La31B13O82Si88", "method": "A stack is periodic, with two abrupt interfaces on Si(001), and has no native oxide, interlayer, hydrogen or fixed charge. The insulator has just enough extra anions to take the electrons of the faces' cut bonds. The insulator was melted and quenched between the faces by the learned potential PET-MAD, with every mass set to 25 u, under restraints that keep the channel whole, its back bonds free of anions, the anions apart and the film unpolarised. Then r²SCAN relaxed it for up to about eight steps at one k-point, with the channel's inner planes held, and lined up the two sides by the potentials at their atoms. The insulator's edges are medians over 6 cells of the glass alone, which PET-MAD quenched and r²SCAN relaxed. They are from PBE0 with 1/ε∞ of exact exchange, in one snapshot of PET-MAD's zero-point and 300 K vibrations. The channel's edges are HSE06's at r²SCAN's lattice, with the valence edge raised as spin–orbit coupling raises r²SCAN's. The code is our DFT code, but for the channel's lattice and spin–orbit shift and the glass's ε∞, which are VASP's.", "check_against_measurements": {"summary": "This method failed its check, against internal photoemission from one group on 12 channels and photoemission from seven groups on silicon. Between channels, a change in the insulator's conduction edge over the channel's valence edge was 0.68 eV off (root mean square), where 0.5 was allowed and predicting no change gives 0.70. A change of insulator was 0.69 eV off for electrons, against 0.64, and 0.87 for holes, against 0.92. Without silica, both were about twice as far off as predicting no change. Against internal photoemission, the conduction edges of insulators other than silica lay 0.5 eV too low on silicon, on average, and 0.5 eV too high on germanium. Barriers for holes were 0.7 eV too high on average, and Al₂O₃'s and HfO₂'s on silicon 0.9 to 2.3 eV too high. Nine of the alloy channels weren't compared, SiGe among them. The channel's gap, which the barrier for electrons subtracts, is unchecked, as are the density, the permittivity and the bonds.", "properties": {}}, "caveats": ["The potential feels no long-range field, and it sets where the ions near the interface end up, and so the interface's dipole. Melting eight pairs again in r²SCAN moved their mean barriers by up to 0.7 eV, and the standard errors leave that out.", "A stack has a gap if r²SCAN gives it over 0.3 eV at its one k-point. The others are averaged in, and the mean is unsound if they are the majority.", "By our own rule, a cell is partly crystallised if its cations' strongest Bragg peak is over half a perfect crystal's. Glassy ones have 0.15 to 0.4 of it, and some lie between.", "The hybrid's gaps of these glasses can miss those of real films by about 2 eV either way. Silica's is 9.9 eV against a measured 8.9 (Afanas'ev and Stesmans, 2000)."], "against_photoemission": "This very pair wasn't compared. In the check's AlLaO₃ on Si, the insulator's conduction edge over the channel's valence edge is within 0.1 eV of one group's measured value, and the barrier for holes is 0.36 eV above what follows from that group's gap of the insulator. In the check's LaLuO₃ on Si, the insulator's conduction edge over the channel's valence edge is 0.12 eV below one group's measured value, and the barrier for holes is 0.21 eV above what follows from that group's gap of the insulator. In the check's LaScO₃ on Si, the insulator's conduction edge over the channel's valence edge is 0.18 eV below one group's measured value, and the barrier for holes is within 0.1 eV of what follows from that group's gap of the insulator. This design may miss by another amount.", "this_stack": {"electron_barrier_ev": 2.129, "hole_barrier_ev": 2.756, "r2scan_gap_at_one_k_point_ev": 1.185}, "mean_of_all_stacks": {"electron_barrier_ev": 2.411, "hole_barrier_ev": 2.474, "percent_with_a_gap": 70.0}, "partly_crystallised": false, "strongest_bragg_peak_of_the_cations": 0.266, "mean_atom_of_the_channel_faces": {"bonds_to_insulator_anions": 2.0, "bonds_to_insulator_cations": 0.0, "bonds_along_the_face": 0.0, "share_with_under_four_bonds": 0.0}, "largest_force_left_ev_angstrom": 0.294, "quench_ps": 13.8, "structure_from_learned_potential": {"lattice_angstrom": [[10.88, 0.0, 0.0], [0.0, 10.88, 0.0], [0.0, 0.0, 31.265]], "sites_fractional": [["Si", 0.9836, 0.9891, 0.4328], ["Si", 0.286, 0.2642, 0.4349], ["Si", 0.9972, 0.4782, 0.4337], ["Si", 0.2607, 0.7662, 0.4304], ["Si", 0.4724, 0.9828, 0.4403], ["Si", 0.7793, 0.2728, 0.4405], ["Si", 0.4761, 0.4877, 0.4334], ["Si", 0.7887, 0.7686, 0.4386], ["Si", 0.1331, 0.365, 0.3916], ["Si", 0.3862, 0.1241, 0.3906], ["Si", 0.1236, 0.8808, 0.3889], ["Si", 0.3701, 0.6222, 0.3889], ["Si", 0.6311, 0.378, 0.3962], ["Si", 0.8683, 0.1269, 0.3924], ["Si", 0.6293, 0.8749, 0.3996], ["Si", 0.8841, 0.6252, 0.3924], ["Si", 0.9998, 0.2462, 0.3485], ["Si", 0.2527, 0.0052, 0.3474], ["Si", 0.0023, 0.7501, 0.3472], ["Si", 0.2466, 0.4973, 0.3468], ["Si", 0.5087, 0.2544, 0.349], ["Si", 0.7445, 0.9985, 0.3501], ["Si", 0.5047, 0.7526, 0.3504], ["Si", 0.7512, 0.5023, 0.3497], ["Si", 0.125, 0.125, 0.3045], ["Si", 0.375, 0.375, 0.3045], ["Si", 0.125, 0.625, 0.3045], ["Si", 0.375, 0.875, 0.3045], ["Si", 0.625, 0.125, 0.3045], ["Si", 0.875, 0.375, 0.3045], ["Si", 0.625, 0.625, 0.3045], ["Si", 0.875, 0.875, 0.3045], ["Si", 0.0, 0.0, 0.261], ["Si", 0.25, 0.25, 0.261], ["Si", 0.0, 0.5, 0.261], ["Si", 0.25, 0.75, 0.261], ["Si", 0.5, 0.0, 0.261], ["Si", 0.75, 0.25, 0.261], ["Si", 0.5, 0.5, 0.261], ["Si", 0.75, 0.75, 0.261], ["Si", 0.125, 0.375, 0.2175], ["Si", 0.375, 0.125, 0.2175], ["Si", 0.125, 0.875, 0.2175], ["Si", 0.375, 0.625, 0.2175], ["Si", 0.625, 0.375, 0.2175], ["Si", 0.875, 0.125, 0.2175], ["Si", 0.625, 0.875, 0.2175], ["Si", 0.875, 0.625, 0.2175], ["Si", 0.0, 0.25, 0.174], ["Si", 0.25, 0.0, 0.174], ["Si", 0.0, 0.75, 0.174], ["Si", 0.25, 0.5, 0.174], ["Si", 0.5, 0.25, 0.174], ["Si", 0.75, 0.0, 0.174], ["Si", 0.5, 0.75, 0.174], ["Si", 0.75, 0.5, 0.174], ["Si", 0.125, 0.125, 0.1305], ["Si", 0.375, 0.375, 0.1305], ["Si", 0.125, 0.625, 0.1305], ["Si", 0.375, 0.875, 0.1305], ["Si", 0.625, 0.125, 0.1305], ["Si", 0.875, 0.375, 0.1305], ["Si", 0.625, 0.625, 0.1305], ["Si", 0.875, 0.875, 0.1305], ["Si", 0.0033, 0.9965, 0.086], ["Si", 0.251, 0.2476, 0.0846], ["Si", 0.0036, 0.4943, 0.0863], ["Si", 0.2458, 0.7543, 0.088], ["Si", 0.5016, 0.9979, 0.0871], ["Si", 0.7482, 0.2515, 0.0881], ["Si", 0.5002, 0.4994, 0.0865], ["Si", 0.7522, 0.7467, 0.0856], ["Si", 0.123, 0.3677, 0.0394], ["Si", 0.3784, 0.1186, 0.0419], ["Si", 0.1296, 0.8756, 0.0399], ["Si", 0.3664, 0.6248, 0.0468], ["Si", 0.6272, 0.3753, 0.0426], ["Si", 0.8719, 0.1229, 0.0465], ["Si", 0.6239, 0.8712, 0.0427], ["Si", 0.8783, 0.6174, 0.0424], ["Si", 0.9738, 0.2522, 0.9985], ["Si", 0.281, 0.9773, 0.9948], ["Si", 0.0208, 0.7255, 0.9998], ["Si", 0.2293, 0.5219, 0.0007], ["Si", 0.5237, 0.2262, 0.0012], ["Si", 0.733, 0.0192, 0.0018], ["Si", 0.474, 0.7599, 0.0034], ["Si", 0.7759, 0.4718, 0.9978], ["O", 0.0258, 0.8316, 0.7474], ["La", 0.8212, 0.443, 0.7056], ["La", 0.9974, 0.7086, 0.5164], ["O", 0.6682, 0.5216, 0.7614], ["B", 0.5704, 0.7085, 0.8497], ["O", 0.7501, 0.2291, 0.488], ["O", 0.4613, 0.5452, 0.737], ["O", 0.7875, 0.3142, 0.8374], ["O", 0.8907, 0.5956, 0.5703], ["O", 0.2036, 0.7399, 0.4781], ["O", 0.2225, 0.8232, 0.6611], ["O", 0.6391, 0.08, 0.8755], ["O", 0.5283, 0.0664, 0.6604], ["B", 0.5701, 0.4745, 0.7383], ["B", 0.0564, 0.4515, 0.7628], ["La", 0.394, 0.4703, 0.8137], ["La", 0.5359, 0.4361, 0.6325], ["O", 0.092, 0.2742, 0.86], ["La", 0.5006, 0.4864, 0.9293], ["La", 0.793, 0.1807, 0.9145], ["O", 0.215, 0.4348, 0.6737], ["La", 0.0468, 0.9622, 0.9199], ["O", 0.4237, 0.6951, 0.5586], ["O", 0.3664, 0.3736, 0.8768], ["O", 0.2482, 0.2033, 0.4808], ["O", 0.7755, 0.2065, 0.7043], ["O", 0.5764, 0.3638, 0.7187], ["La", 0.0926, 0.6919, 0.8148], ["O", 0.5003, 0.5662, 0.4763], ["O", 0.9487, 0.8912, 0.6417], ["B", 0.3065, 0.1393, 0.7944], ["B", 0.575, 0.9797, 0.6896], ["B", 0.8501, 0.476, 0.5683], ["O", 0.7241, 0.531, 0.9541], ["O", 0.7705, 0.7002, 0.4842], ["O", 0.5753, 0.1407, 0.5696], ["O", 0.9829, 0.1174, 0.5622], ["O", 0.0312, 0.3309, 0.7516], ["O", 0.0614, 0.5118, 0.4793], ["La", 0.2104, 0.2552, 0.7124], ["La", 0.344, 0.8406, 0.847], ["B", 0.7548, 0.2095, 0.6601], ["O", 0.5303, 0.6843, 0.9639], ["O", 0.7278, 0.4491, 0.568], ["O", 0.5685, 0.305, 0.8221], ["La", 0.0523, 0.2723, 0.5103], ["La", 0.6202, 0.18, 0.7612], ["B", 0.9362, 0.9995, 0.5526], ["O", 0.3174, 0.0815, 0.6778], ["O", 0.9598, 0.5313, 0.7672], ["O", 0.7897, 0.9759, 0.9559], ["O", 0.9958, 0.1748, 0.955], ["O", 0.1778, 0.4933, 0.7671], ["O", 0.8715, 0.7583, 0.7947], ["O", 0.4586, 0.0364, 0.488], ["O", 0.5856, 0.7521, 0.8081], ["La", 0.7427, 0.9241, 0.8362], ["La", 0.6233, 0.9487, 0.5952], ["O", 0.1465, 0.8589, 0.8651], ["O", 0.8275, 0.7778, 0.7203], ["La", 0.6051, 0.735, 0.7295], ["O", 0.3751, 0.381, 0.4509], ["O", 0.6543, 0.8949, 0.6724], ["O", 0.2652, 0.0594, 0.5659], ["O", 0.7264, 0.3194, 0.6415], ["La", 0.2348, 0.9732, 0.5035], ["O", 0.3605, 0.2397, 0.7749], ["La", 0.1516, 0.4443, 0.8938], ["La", 0.2686, 0.6081, 0.7055], ["La", 0.9841, 0.1819, 0.8125], ["B", 0.4168, 0.1335, 0.6581], ["O", 0.0486, 0.0586, 0.4724], ["O", 0.076, 0.0803, 0.6919], ["O", 0.797, 0.0599, 0.7798], ["O", 0.8964, 0.3709, 0.4486], ["O", 0.382, 0.8676, 0.9855], ["O", 0.6363, 0.1302, 0.9859], ["La", 0.455, 0.1814, 0.8854], ["La", 0.1011, 0.4838, 0.6085], ["O", 0.7948, 0.7415, 0.8751], ["La", 0.8768, 0.0008, 0.6995], ["O", 0.4716, 0.2769, 0.9564], ["O", 0.5674, 0.5824, 0.8576], ["O", 0.8987, 0.8715, 0.4508], ["O", 0.7792, 0.1068, 0.6367], ["La", 0.6274, 0.6172, 0.5346], ["O", 0.4665, 0.4317, 0.5628], ["O", 0.961, 0.7832, 0.957], ["O", 0.4075, 0.7964, 0.6962], ["O", 0.1483, 0.6346, 0.5614], ["O", 0.293, 0.4793, 0.9568], ["O", 0.0268, 0.9077, 0.5485], ["O", 0.9968, 0.5504, 0.8593], ["O", 0.6762, 0.585, 0.6749], ["La", 0.7665, 0.2165, 0.5639], ["O", 0.2704, 0.6043, 0.8513], ["O", 0.2004, 0.3658, 0.5511], ["O", 0.3761, 0.6121, 0.6295], ["O", 0.5551, 0.9869, 0.7323], ["O", 0.6376, 0.3321, 0.8925], ["O", 0.1901, 0.1051, 0.7793], ["O", 0.4127, 0.2431, 0.6378], ["B", 0.3489, 0.8188, 0.6586], ["O", 0.366, 0.066, 0.8241], ["La", 0.7357, 0.7524, 0.9408], ["La", 0.8312, 0.7119, 0.6379], ["B", 0.9086, 0.7848, 0.7538], ["La", 0.8053, 0.5639, 0.8305], ["O", 0.8699, 0.3584, 0.9827], ["B", 0.4026, 0.705, 0.6011], ["La", 0.1218, 0.9941, 0.6201], ["O", 0.9518, 0.5404, 0.6599], ["O", 0.6747, 0.7469, 0.5888], ["O", 0.4081, 0.8267, 0.619], ["O", 0.2393, 0.0241, 0.9482], ["O", 0.5455, 0.7952, 0.8804], ["O", 0.12, 0.6184, 0.9848], ["B", 0.6661, 0.3188, 0.8495], ["La", 0.2215, 0.9302, 0.7319], ["O", 0.9356, 0.3821, 0.5663], ["La", 0.3985, 0.2279, 0.5491], ["La", 0.2995, 0.5458, 0.5203], ["O", 0.9069, 0.0496, 0.8702], ["O", 0.3662, 0.8714, 0.4421], ["O", 0.2761, 0.7792, 0.7796], ["O", 0.813, 0.9825, 0.5526]]}, "structure_after_r2scan": {"lattice_angstrom": [[10.88, 0.0, 0.0], [0.0, 10.88, 0.0], [0.0, 0.0, 31.265]], "sites_fractional": [["Si", 0.9813, 0.9868, 0.4322], ["Si", 0.2814, 0.2642, 0.4353], ["Si", 0.9961, 0.4799, 0.4335], ["Si", 0.2557, 0.7662, 0.4289], ["Si", 0.4697, 0.9797, 0.4388], ["Si", 0.7818, 0.2711, 0.4393], ["Si", 0.4707, 0.4886, 0.4333], ["Si", 0.7825, 0.7681, 0.4376], ["Si", 0.1308, 0.3663, 0.3914], ["Si", 0.3835, 0.1242, 0.3909], ["Si", 0.1205, 0.8812, 0.3876], ["Si", 0.3668, 0.6215, 0.3882], ["Si", 0.63, 0.3786, 0.3974], ["Si", 0.8684, 0.1262, 0.3914], ["Si", 0.6268, 0.875, 0.3986], ["Si", 0.8812, 0.6253, 0.3924], ["Si", 0.9995, 0.2462, 0.3481], ["Si", 0.2522, 0.005, 0.347], ["Si", 0.0001, 0.7488, 0.3467], ["Si", 0.2457, 0.4957, 0.3462], ["Si", 0.5077, 0.2544, 0.3493], ["Si", 0.7446, 0.9977, 0.3493], ["Si", 0.5028, 0.7519, 0.3499], ["Si", 0.7499, 0.501, 0.3496], ["Si", 0.125, 0.125, 0.3045], ["Si", 0.375, 0.375, 0.3045], ["Si", 0.125, 0.625, 0.3045], ["Si", 0.375, 0.875, 0.3045], ["Si", 0.625, 0.125, 0.3045], ["Si", 0.875, 0.375, 0.3045], ["Si", 0.625, 0.625, 0.3045], ["Si", 0.875, 0.875, 0.3045], ["Si", 0.0, 0.0, 0.261], ["Si", 0.25, 0.25, 0.261], ["Si", 0.0, 0.5, 0.261], ["Si", 0.25, 0.75, 0.261], ["Si", 0.5, 0.0, 0.261], ["Si", 0.75, 0.25, 0.261], ["Si", 0.5, 0.5, 0.261], ["Si", 0.75, 0.75, 0.261], ["Si", 0.125, 0.375, 0.2175], ["Si", 0.375, 0.125, 0.2175], ["Si", 0.125, 0.875, 0.2175], ["Si", 0.375, 0.625, 0.2175], ["Si", 0.625, 0.375, 0.2175], ["Si", 0.875, 0.125, 0.2175], ["Si", 0.625, 0.875, 0.2175], ["Si", 0.875, 0.625, 0.2175], ["Si", 0.0, 0.25, 0.174], ["Si", 0.25, 0.0, 0.174], ["Si", 0.0, 0.75, 0.174], ["Si", 0.25, 0.5, 0.174], ["Si", 0.5, 0.25, 0.174], ["Si", 0.75, 0.0, 0.174], ["Si", 0.5, 0.75, 0.174], ["Si", 0.75, 0.5, 0.174], ["Si", 0.125, 0.125, 0.1305], ["Si", 0.375, 0.375, 0.1305], ["Si", 0.125, 0.625, 0.1305], ["Si", 0.375, 0.875, 0.1305], ["Si", 0.625, 0.125, 0.1305], ["Si", 0.875, 0.375, 0.1305], ["Si", 0.625, 0.625, 0.1305], ["Si", 0.875, 0.875, 0.1305], ["Si", 0.003, 0.9978, 0.0865], ["Si", 0.2499, 0.2489, 0.0846], ["Si", 0.0024, 0.4955, 0.0864], ["Si", 0.2472, 0.7545, 0.0879], ["Si", 0.4988, 0.0012, 0.0866], ["Si", 0.7488, 0.2511, 0.0888], ["Si", 0.4988, 0.5014, 0.087], ["Si", 0.7509, 0.7483, 0.0861], ["Si", 0.1225, 0.3703, 0.0396], ["Si", 0.377, 0.1242, 0.0403], ["Si", 0.1306, 0.8792, 0.0408], ["Si", 0.3693, 0.6273, 0.0459], ["Si", 0.6262, 0.3764, 0.0448], ["Si", 0.8741, 0.1256, 0.0468], ["Si", 0.623, 0.8735, 0.0433], ["Si", 0.8772, 0.6213, 0.043], ["Si", 0.9704, 0.2591, 0.9985], ["Si", 0.2773, 0.9815, 0.9941], ["Si", 0.024, 0.7289, 0.0014], ["Si", 0.2297, 0.5242, 0.0012], ["Si", 0.5273, 0.2326, 0.001], ["Si", 0.7346, 0.0213, 0.0033], ["Si", 0.4735, 0.7662, 0.0022], ["Si", 0.7697, 0.4745, 0.0001], ["O", 0.0053, 0.8437, 0.7471], ["La", 0.7985, 0.454, 0.706], ["La", 0.9822, 0.7148, 0.5147], ["O", 0.6433, 0.5321, 0.7615], ["B", 0.5391, 0.7215, 0.8442], ["O", 0.7608, 0.2186, 0.4862], ["O", 0.4375, 0.555, 0.7353], ["O", 0.7568, 0.3218, 0.8206], ["O", 0.883, 0.5944, 0.5702], ["O", 0.1955, 0.7441, 0.4765], ["O", 0.2041, 0.8389, 0.6602], ["O", 0.6199, 0.094, 0.8767], ["O", 0.5076, 0.0668, 0.6586], ["B", 0.5456, 0.484, 0.7391], ["B", 0.0259, 0.4683, 0.7609], ["La", 0.3615, 0.4734, 0.8131], ["La", 0.4956, 0.4465, 0.641], ["O", 0.0805, 0.2918, 0.8575], ["La", 0.4932, 0.5023, 0.9258], ["La", 0.7667, 0.1923, 0.9166], ["O", 0.2133, 0.4492, 0.6705], ["La", 0.028, 0.979, 0.9223], ["O", 0.4063, 0.7046, 0.5581], ["O", 0.3556, 0.3845, 0.8791], ["O", 0.2428, 0.207, 0.4817], ["O", 0.7594, 0.2227, 0.7024], ["O", 0.5531, 0.372, 0.72], ["La", 0.0683, 0.6994, 0.8169], ["O", 0.4859, 0.5693, 0.4763], ["O", 0.925, 0.8967, 0.6423], ["B", 0.2685, 0.1659, 0.7947], ["B", 0.5664, 0.9852, 0.6868], ["B", 0.8478, 0.4743, 0.5624], ["O", 0.7132, 0.5297, 0.9564], ["O", 0.7599, 0.702, 0.4834], ["O", 0.555, 0.1473, 0.5678], ["O", 0.9594, 0.1195, 0.5595], ["O", 0.0031, 0.3478, 0.7486], ["O", 0.0584, 0.5167, 0.4792], ["La", 0.1836, 0.2709, 0.7104], ["La", 0.3099, 0.8837, 0.8459], ["B", 0.7342, 0.2255, 0.6581], ["O", 0.5317, 0.6996, 0.9609], ["O", 0.733, 0.4451, 0.5495], ["O", 0.5377, 0.3045, 0.8214], ["La", 0.0438, 0.2697, 0.5111], ["La", 0.6177, 0.1895, 0.7618], ["B", 0.9087, 0.0024, 0.5508], ["O", 0.3225, 0.1024, 0.6964], ["O", 0.9271, 0.5425, 0.7689], ["O", 0.7911, 0.9793, 0.9571], ["O", 0.9908, 0.1893, 0.9535], ["O", 0.1452, 0.5154, 0.7626], ["O", 0.8566, 0.7739, 0.7974], ["O", 0.4537, 0.0283, 0.4871], ["O", 0.5923, 0.7611, 0.8062], ["La", 0.7292, 0.9345, 0.8383], ["La", 0.6002, 0.9525, 0.5915], ["O", 0.1138, 0.8721, 0.866], ["O", 0.8048, 0.7905, 0.7229], ["La", 0.5859, 0.746, 0.7289], ["O", 0.3711, 0.381, 0.45], ["O", 0.639, 0.8977, 0.6678], ["O", 0.2437, 0.0657, 0.5649], ["O", 0.6978, 0.3339, 0.6399], ["La", 0.2376, 0.9764, 0.502], ["O", 0.305, 0.2763, 0.778], ["La", 0.1253, 0.4563, 0.8958], ["La", 0.2437, 0.624, 0.7046], ["La", 0.9594, 0.2011, 0.812], ["B", 0.4021, 0.1402, 0.6654], ["O", 0.0483, 0.054, 0.472], ["O", 0.0602, 0.0932, 0.6861], ["O", 0.7901, 0.0692, 0.7795], ["O", 0.8979, 0.3701, 0.448], ["O", 0.3785, 0.8723, 0.9853], ["O", 0.6379, 0.1319, 0.9874], ["La", 0.4335, 0.1957, 0.8855], ["La", 0.0847, 0.4979, 0.6075], ["O", 0.7599, 0.7554, 0.8792], ["La", 0.8573, 0.0119, 0.6986], ["O", 0.4911, 0.2874, 0.9546], ["O", 0.5349, 0.5956, 0.8529], ["O", 0.8936, 0.8705, 0.45], ["O", 0.7604, 0.1217, 0.6354], ["La", 0.613, 0.6158, 0.5353], ["O", 0.4686, 0.4388, 0.569], ["O", 0.9667, 0.7884, 0.9583], ["O", 0.3881, 0.8123, 0.6961], ["O", 0.1352, 0.6483, 0.5605], ["O", 0.2913, 0.483, 0.9568], ["O", 0.9959, 0.9077, 0.5485], ["O", 0.9621, 0.5621, 0.8619], ["O", 0.6547, 0.5951, 0.6749], ["La", 0.7473, 0.2234, 0.5622], ["O", 0.2292, 0.5931, 0.8509], ["O", 0.1903, 0.3786, 0.5514], ["O", 0.3547, 0.6272, 0.6294], ["O", 0.5648, 0.9965, 0.7299], ["O", 0.6437, 0.362, 0.8847], ["O", 0.1589, 0.1154, 0.7792], ["O", 0.383, 0.2429, 0.6415], ["B", 0.3304, 0.8321, 0.6581], ["O", 0.34, 0.0971, 0.8225], ["La", 0.7481, 0.7496, 0.9471], ["La", 0.8108, 0.7176, 0.6377], ["B", 0.8884, 0.7989, 0.7555], ["La", 0.7731, 0.5796, 0.83], ["O", 0.8656, 0.3647, 0.9843], ["B", 0.3829, 0.7178, 0.6003], ["La", 0.0932, 0.9949, 0.6159], ["O", 0.9371, 0.5486, 0.662], ["O", 0.6607, 0.7504, 0.587], ["O", 0.3882, 0.8394, 0.618], ["O", 0.2334, 0.0275, 0.9473], ["O", 0.4915, 0.8079, 0.8707], ["O", 0.1198, 0.6205, 0.9857], ["B", 0.6467, 0.33, 0.8422], ["La", 0.1975, 0.9437, 0.7317], ["O", 0.9317, 0.3801, 0.5682], ["La", 0.3774, 0.2409, 0.5557], ["La", 0.2813, 0.5579, 0.5182], ["O", 0.8854, 0.0706, 0.8724], ["O", 0.3651, 0.8669, 0.4398], ["O", 0.2545, 0.7975, 0.7819], ["O", 0.7856, 0.9894, 0.5511]]}, "definitions": "The barrier for holes is the channel's valence edge less the insulator's, and that for electrons is the insulator's conduction edge less the channel's. By our own rule, the glass's valence edge passes over one filled level for every 20 anions, which in oxides usually puts it 0.2 to 0.7 eV under the highest, and with nitrogen can put it further. Its conduction edge passes over up to as many empty levels that are spread over fewer than ten atoms.", "run_times": ["r²SCAN and HSE06 on the channel's crystal in our DFT code (8 atoms): 26 s on 16 vCPUs (Intel Xeon).", "melt, quench and vibrations of the glass with PET-MAD, 6 runs (100 atoms): 1,218 to 2,133 s each on 4 vCPUs (AMD EPYC, Intel Xeon).", "r²SCAN relaxation of the glass in our DFT code, 6 runs (100 atoms): 133 to 934 s each on 16 vCPUs (AMD EPYC, Intel Xeon).", "levels of the glass in our DFT code, once with HSE06 and twice with dielectric-dependent PBE0, 6 runs (100 atoms): 219 to 405 s each on 16 vCPUs (AMD EPYC, Intel Xeon).", "melt and quench of the insulator on the channel with PET-MAD, 10 runs (214 atoms): 681 to 6,609 s each on 16 vCPUs (AMD EPYC, Intel Xeon).", "r²SCAN relaxation of the stack in our DFT code, 10 runs (214 atoms): 120 to 670 s each on 16 vCPUs (AMD EPYC, Intel Xeon)."]}